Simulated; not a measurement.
{"title": "On YF₃(010), one Y atom takes 1 NMe₂ in exchange for the surface's halide", "sort": "ligand exchange", "process": "A model of a step in thermal atomic layer etching. Materials and reagents are varied systematically, so this pair needn't be a known or workable etch.", "surface": "YF₃(010). The reacting atom is one of the top Y atoms, chosen for its low coordination. It starts with 8 F as neighbours, of which no F is terminal.", "notation": "Each energy is that of its equation's right side less the left, so it's negative where energy is released. What isn't in square brackets is a gas. NMe₂ is dimethylamide.", "series": [{"series": "On fluorides and fluorinated surfaces, a metal atom takes 1 NMe₂ in exchange for the surface's halide", "what_changes": "the surface", "here": "YF₃(010)"}, {"series": "On YF₃(010), one Y atom takes 1 of an anionic ligand in exchange for the surface's halide", "what_changes": "the ligand", "here": "NMe₂"}, {"series": "On YF₃(010), one Y atom takes one NMe₂ after another", "what_changes": "their number", "here": 1}], "method": {"slab": "The slab was cut from the crystal, at r²SCAN+rVV10's lattice, as a stoichiometric and nonpolar one whose ending the learned potential PET-MAD chose. Both its sides were relaxed in r²SCAN+rVV10 before its lowest atoms were held. For this record DFT relaxed all but the 36 held atoms of the slab's 144 (Y₃₆F₁₀₈), in a periodic cell of 13.02 by 13.46 Å at 71° (1.66 nm²) that is 30 Å high.", "dft": "Plane-wave PAW DFT in our DFT code, with a cutoff of 570 eV (around which the plane waves fade out), the Γ point alone, Gaussian smearing of 0.02 eV and a dipole correction. Each gas is one molecule in a box, at the same cutoff. Structures were converged on r²SCAN+rVV10's own forces, to 0.03 eV/Å unless a doubt says otherwise, by our optimiser, in which a learned potential only chooses the next point. Each energy is then a single point with a search for lower electronic states, magnetic ones included. The values in HSE06-D3(BJ), rev-vdW-DF2, RPBE and ωB97M-V are such single points on r²SCAN+rVV10's structures, and not those methods' own minima or saddles. RPBE has no dispersion term, so can put a state that dispersion binds, as it does a large adsorbed molecule, far too high.", "search": "Each changed surface was searched with the potential PET-MAD-S 1.6, learned from r²SCAN without spin, with D3(BJ) added, in 144 to 480 relaxations from random starts, short hot dynamics, ligands placed anew and hops of anions. Only forms in which every ligand is whole and bonded to the reacting atom, and no other metal atom has moved by over 1.6 Å, were counted. Those counts include a deeper search, from new starts and with more moves of anions, for the surface without its Y atom and 3 F. The vacancy was also searched without the limit on moves, which gained 0.1 eV at most. Molecules' shapes and spins were searched with the learned potential OrbMol-v2. DFT relaxed the lowest one or few of each, and its own lowest is given. A lower form may exist.", "crystal": "The bulk crystal is YF₃ in the space group Pnma, relaxed in r²SCAN+rVV10, with a 4×3×5 mesh of k-points."}, "known_errors": ["This sort missed our check against the temperatures at which chlorosilanes and TiCl₄ begin to etch fluoride powders, which tests only an order. Over 17 cases, the energy of an atom's whole removal from one flat face in r²SCAN+rVV10 put 28 of 38 like pairs (74%) in the measured order, where the mark was 75% and chance gives 50%. Those cases rest on seven slabs, and no other ligand or sort of surface was tested.", "A search with twice the effort and another seed led DFT to a form of one of the changed surfaces over 0.1 eV lower in 11 of 46 repeated cases (by up to 1.33 eV). Those repeats were made without any deeper search. On halides, slabs with 1.5 to 2.1 times the atoms changed 12 cases' energies by 0.076 eV on average (2.1% of their mean size), and by at most 0.22. VASP, on the same structures and where it found the same total moments, changed 26 cases' energies by 0.035 eV on average (1.3% of their mean size), and by at most 0.18. A finer k-mesh changed 24 cases' energies by 0.007 eV on average (0.2% of their mean size), and by at most 0.08.", "With two or more ligands on the atom, one search alone can miss a far lower form. ", "Molecules and crystals passed our check of the changes between like cases, against measured or tabulated enthalpies, which include the vibrations that these energies lack. r²SCAN+rVV10's mean errors, with their shares of the enthalpies' mean size, were 0.17 eV (5%) for 19 sublimations of halides, 0.10 eV (9%) for 13 gaseous dimers and adducts, 0.31 eV (33%) for 9 gas reactions that each exchange two to four F for Cl (half of it from InF₃ alone) and 0.33 eV (35%) for 4 reactions that form gaseous acetylacetonates. In the first two groups its values mostly lie above the enthalpies. On r²SCAN+rVV10's structures the four shares were 4, 8, 50 and 52% in HSE06-D3(BJ); 11, 10, 39 and 46% in rev-vdW-DF2; 43, 42, 41 and 53% in RPBE; 4, 5, 35 and 24% in ωB97M-V.", "Energies are electronic ones, extrapolated to no smearing, with no zero-point, thermal or entropy terms and no spin–orbit coupling. They hold for this slab and coverage, and the slab's size wasn't varied for this case.", "These are differences between minima. No barrier was calculated, nor any decomposition of the ligands, and each gas is the one written molecule, though some would condense or form larger ones."], "values": [{"quantity": "energy to take up the last ligand from its acid", "definition": "[the starting surface] + HNMe₂ → [the surface with 1 NMe₂ on its Y atom and 1 F fewer] + HF", "eV": {"r²SCAN+rVV10": 1.44, "HSE06-D3(BJ)": 1.35, "rev-vdW-DF2": 1.42, "RPBE": 2.02, "ωB97M-V": 1.43}, "agreement": "The 4 methods with dispersion agree on the sign, and span 0.09 eV, or 6% of r²SCAN+rVV10's value. RPBE, without dispersion, has the same sign as r²SCAN+rVV10."}, {"quantity": "energy for the atom to leave with its ligands", "definition": "[the surface with 1 NMe₂ on its Y atom and 1 F fewer] → [the surface without its Y atom and 3 F] + YF₂(NMe₂)", "eV": {"r²SCAN+rVV10": 6.51, "HSE06-D3(BJ)": 5.94, "rev-vdW-DF2": 5.51, "RPBE": 2.89, "ωB97M-V": 6.64}, "agreement": "The 4 methods with dispersion agree on the sign, and span 1.13 eV, or 17% of r²SCAN+rVV10's value. RPBE, without dispersion, has the same sign as r²SCAN+rVV10."}, {"quantity": "energy for the atom to leave as its plain halide", "definition": "[the starting surface] → [the surface without its Y atom and 3 F] + YF₃", "eV": {"r²SCAN+rVV10": 6.57, "HSE06-D3(BJ)": 5.97, "rev-vdW-DF2": 5.6, "RPBE": 3.51, "ωB97M-V": 6.66}, "agreement": "The 4 methods with dispersion agree on the sign, and span 1.06 eV, or 16% of r²SCAN+rVV10's value. RPBE, without dispersion, has the same sign as r²SCAN+rVV10."}, {"quantity": "energy of the whole removal from this site", "definition": "[the starting surface] + HNMe₂ → [the surface without its Y atom and 3 F] + YF₂(NMe₂) + HF", "eV": {"r²SCAN+rVV10": 7.95, "HSE06-D3(BJ)": 7.29, "rev-vdW-DF2": 6.93, "RPBE": 4.91, "ωB97M-V": 8.07}, "agreement": "The 4 methods with dispersion agree on the sign, and span 1.14 eV, or 14% of r²SCAN+rVV10's value. RPBE, without dispersion, has the same sign as r²SCAN+rVV10."}, {"quantity": "energy of the whole removal from the bulk crystal", "definition": "[one Y atom's share of the bulk crystal] + HNMe₂ → YF₂(NMe₂) + HF", "eV": {"r²SCAN+rVV10": 6.2, "HSE06-D3(BJ)": 5.82, "rev-vdW-DF2": 5.45, "RPBE": 4.01, "ωB97M-V": 6.23}, "agreement": "The 4 methods with dispersion agree on the sign, and span 0.78 eV, or 13% of r²SCAN+rVV10's value. RPBE, without dispersion, has the same sign as r²SCAN+rVV10."}, {"quantity": "energy to take up the last ligand from another reagent", "definition": "[the starting surface] + Ga(NMe₂)₃ → [the surface with 1 NMe₂ on its Y atom and 1 F fewer] + GaF(NMe₂)₂", "eV": {"r²SCAN+rVV10": 0.7, "HSE06-D3(BJ)": 0.67, "rev-vdW-DF2": 0.73, "RPBE": 1.11, "ωB97M-V": 0.73}, "agreement": "The 4 methods with dispersion agree on the sign, and span 0.06 eV, or 9% of r²SCAN+rVV10's value. RPBE, without dispersion, has the same sign as r²SCAN+rVV10."}, {"quantity": "energy of the whole removal from this site by that reagent", "definition": "[the starting surface] + Ga(NMe₂)₃ → [the surface without its Y atom and 3 F] + YF₂(NMe₂) + GaF(NMe₂)₂", "eV": {"r²SCAN+rVV10": 7.22, "HSE06-D3(BJ)": 6.61, "rev-vdW-DF2": 6.24, "RPBE": 4.0, "ωB97M-V": 7.37}, "agreement": "The 4 methods with dispersion agree on the sign, and span 1.13 eV, or 16% of r²SCAN+rVV10's value. RPBE, without dispersion, has the same sign as r²SCAN+rVV10."}], "states": {"about": "All of these are r²SCAN+rVV10's, unless a key names another method. An atom's number is its place in the cell, and a bonded neighbour is any atom within about 1.3 times the sum of the covalent radii. A slab's gap and edges are those of the whole thin slab at its k-points, surface states and underside included, so they aren't the material's own. Where a molecule has no bound empty level, its LUMO is a state of its box. The dipole is the whole cell's, and is positive where its positive end is on top. Numbers differ from state to state. Positions are those of the reacting atom, its ligands and their bonded neighbours, or of the atoms around a vacancy, with the vacuum along +z.", "each": [{"state": "the starting surface", "formula": "Y₃₆F₁₀₈", "bonded_neighbours_Å": {"Y27": "8 F at 2.22 to 2.46"}, "bonds_that_tie_it_to_the_surface_Å": {"Y27": [2.22, 2.22, 2.26, 2.27, 2.28, 2.32, 2.39, 2.46]}, "bader_charges_e": {"Y27": 2.43}, "gap_eV": {"r²SCAN+rVV10": 7.86, "HSE06-D3(BJ)": 9.2}, "band_edges_from_the_vacuum_eV": {"r²SCAN+rVV10": {"highest_filled": -9.48, "lowest_empty": -1.62}, "HSE06-D3(BJ)": {"highest_filled": -10.58, "lowest_empty": -1.39}}, "dipole_e_Å": 0.01, "positions_Å": "Y27 10.50 5.57 14.11; F57 12.57 6.51 14.15; F61 10.30 7.43 12.80; F67 8.23 6.51 14.16; F95 11.31 3.32 14.16; F101 11.38 5.33 11.98; F102 9.23 4.24 12.80; F124 10.25 7.39 15.37; F128 9.29 4.20 15.37"}, {"state": "the surface with 1 NMe₂ on its Y atom and 1 F fewer", "formula": "Y₃₆C₂H₆NF₁₀₇", "bonded_neighbours_Å": {"Y27": "F127 2.24, F102 2.28, F61 2.28, F57 2.29, F101 2.37, F67 2.40, F95 2.40, N144 2.42"}, "bonds_that_tie_it_to_the_surface_Å": {"Y27": [2.24, 2.28, 2.28, 2.29, 2.37, 2.4, 2.4]}, "ligands'_bonds_to_metal_atoms_Å": ["NMe₂: N144–Y11 2.41, N144–Y27 2.42"], "rise_from_its_starting_place_Å": 0.04, "bader_charges_e": {"Y27": 2.38, "N144": -1.26, "sum over the ligands": -0.66}, "gap_eV": {"r²SCAN+rVV10": 4.4, "HSE06-D3(BJ)": 5.29}, "band_edges_from_the_vacuum_eV": {"r²SCAN+rVV10": {"highest_filled": -5.8, "lowest_empty": -1.4}, "HSE06-D3(BJ)": {"highest_filled": -6.46, "lowest_empty": -1.17}}, "dipole_e_Å": 0.22, "positions_Å": "Y11 9.04 8.77 14.13; Y27 10.48 5.57 14.16; F57 12.57 6.49 14.12; F61 10.34 7.44 12.85; F67 8.26 6.48 14.09; F95 11.30 3.32 14.18; F101 11.36 5.32 11.97; F102 9.23 4.23 12.81; F127 9.24 4.18 15.39; N144 10.17 7.37 15.75; C145 9.04 7.41 16.69; C146 11.33 7.86 16.50; H147 8.08 7.22 16.20; H148 8.97 8.39 17.20; H149 9.13 6.66 17.48; H150 11.39 7.39 17.49; H151 11.31 8.95 16.66; H152 12.27 7.58 16.02"}, {"state": "HNMe₂", "formula": "C₂H₇N", "bonded_neighbours_Å": {"H1": "N2 1.01"}, "bader_charges_e": {"H1": 0.34, "N2": -1.03}}, {"state": "HF", "formula": "HF", "bonded_neighbours_Å": {"H1": "F2 0.92"}, "bader_charges_e": {"H1": 0.72, "F2": -0.72}}, {"state": "the surface without its Y atom and 3 F", "formula": "Y₃₅F₁₀₅", "other_starts_relaxed_by_dft_lie_higher_by_eV": [0.08, 0.15], "bonded_neighbours_Å": {"F100": "Y27 2.15, Y29 2.22", "F60": "Y11 2.14, Y12 2.28", "F99": "Y12 2.16, Y26 2.18", "F124": "Y11 2.20, Y30 2.24", "F93": "Y25 2.17, Y27 2.21", "Y27": "F100 2.15, F96 2.20, F93 2.21, F103 2.22, F107 2.28, F125 2.28, F102 2.41", "Y11": "F60 2.14, F124 2.20, F70 2.23, F121 2.24, F64 2.25, F66 2.28, F57 2.48", "F56": "Y8 2.17, Y34 2.24"}, "gap_eV": {"r²SCAN+rVV10": 7.24, "HSE06-D3(BJ)": 8.47}, "dipole_e_Å": 0.33, "positions_Å": "Y11 9.01 8.77 13.99; Y27 9.16 2.35 14.03; F56 13.67 7.05 15.16; F60 10.40 7.58 12.88; F93 11.24 2.96 14.44; F99 11.41 5.34 11.85; F100 9.31 4.11 12.81; F124 8.19 6.81 14.54"}, {"state": "YF₂(NMe₂)", "formula": "YC₂H₆NF₂", "bonded_neighbours_Å": {"Y1": "F2 2.01, F3 2.01, N4 2.13"}, "bader_charges_e": {"Y1": 2.22, "F2": -0.79, "F3": -0.79, "N4": -1.29}, "homo_lumo_gap_eV": {"r²SCAN+rVV10": 3.12, "HSE06-D3(BJ)": 3.66}, "positions_Å": "Y1 9.47 8.84 7.16; F2 10.60 7.47 6.23; F3 9.34 10.77 6.63; N4 8.32 8.20 8.84; C5 8.31 6.85 9.36; C6 7.46 9.07 9.62; H7 7.30 6.41 9.34; H8 8.65 6.80 10.41; H9 8.96 6.20 8.78; H10 7.77 9.12 10.67; H11 6.41 8.73 9.60; H12 7.48 10.09 9.22"}, {"state": "YF₃", "formula": "YF₃", "bonded_neighbours_Å": {"Y1": "F2 1.99, F4 1.99, F3 1.99"}, "bader_charges_e": {"Y1": 2.32, "F4": -0.77}}, {"state": "Ga(NMe₂)₃", "formula": "GaC₆H₁₈N₃", "bonded_neighbours_Å": {"Ga1": "N11 1.81, N20 1.81, N2 1.81"}, "bader_charges_e": {"Ga1": 1.65, "N20": -1.27}}, {"state": "GaF(NMe₂)₂", "formula": "GaC₄H₁₂N₂F", "bonded_neighbours_Å": {"Ga1": "F2 1.76, N3 1.79, N12 1.79"}, "bader_charges_e": {"Ga1": 1.75, "F2": -0.75, "N12": -1.28}}]}, "run_times": ["r²SCAN+rVV10 relaxation in our DFT code, with the learned potential PET-MAD choosing the steps, 8 runs (140 to 152 atoms): 48 to 138 s each on 16 vCPUs (AMD EPYC, Intel Xeon).", "r²SCAN+rVV10 single point in our DFT code, with a search for lower electronic states, 8 runs (140 to 152 atoms): 97 to 257 s each on 16 vCPUs (AMD EPYC, Intel Xeon 6975P-C).", "search for low forms with the learned potential PET-MAD and D3(BJ), 5 runs (140 to 152 atoms): 2,430 to 5,103 s each on 16 vCPUs (AMD EPYC).", "search for low forms with the learned potential PET-MAD and D3(BJ) (144 atoms): 2,673 s on 32 vCPUs (AMD EPYC).", "rev-vdW-DF2 single point in our DFT code, with a search for lower electronic states, 4 runs (140 to 152 atoms): 47 to 176 s each on 16 vCPUs (AMD EPYC).", "RPBE single point in our DFT code, with a search for lower electronic states, 4 runs (140 to 152 atoms): 35 to 156 s each on 16 vCPUs (AMD EPYC, Intel Xeon).", "HSE06-D3(BJ) single point in our DFT code, with a search for lower electronic states, 2 runs (140 to 144 atoms): 19 to 22 s each on one H200.", "ωB97M-V single point in our DFT code, with a search for lower electronic states, 2 runs (140 to 144 atoms): 54 s each on one H200.", "HSE06-D3(BJ) single point in our DFT code, with a search for lower electronic states, 2 runs (140 to 152 atoms): 21 to 26 s each on one H100.", "ωB97M-V single point in our DFT code, with a search for lower electronic states, 2 runs (140 to 152 atoms): 56 to 80 s each on one H100.", "search for a molecule's low forms with the learned potential OrbMol-v2, 6 runs (2 to 28 atoms): 13 to 105 s each on 8 vCPUs (AMD EPYC, Intel Xeon).", "r²SCAN+rVV10 relaxation of a molecule in our DFT code, with the learned potential OrbMol-v2 choosing the steps, 6 runs (2 to 28 atoms): 12 to 160 s each on 16 vCPUs (AMD EPYC, Intel Xeon).", "r²SCAN+rVV10 single point of a molecule in our DFT code, with a search for lower electronic states, 4 runs (2 to 12 atoms): 32 to 122 s each on 8 vCPUs (AMD EPYC, Intel Xeon).", "rev-vdW-DF2 single point of a molecule in our DFT code, with a search for lower electronic states, 4 runs (2 to 12 atoms): 18 to 67 s each on 8 vCPUs (AMD EPYC, Intel Xeon).", "RPBE single point of a molecule in our DFT code, with a search for lower electronic states, 4 runs (2 to 12 atoms): 9 to 47 s each on 8 vCPUs (AMD EPYC, Intel Xeon).", "HSE06-D3(BJ) single point of a molecule in our DFT code, with a search for lower electronic states, 3 runs (2 to 10 atoms): 19 to 29 s each on 8 vCPUs (AMD EPYC).", "ωB97M-V single point of a molecule in our DFT code, with a search for lower electronic states, 3 runs (2 to 10 atoms): 66 to 103 s each on 8 vCPUs (AMD EPYC).", "HSE06-D3(BJ) single point of a molecule in our DFT code, with a search for lower electronic states (12 atoms): 10 s on one H100.", "ωB97M-V single point of a molecule in our DFT code, with a search for lower electronic states (12 atoms): 17 s on one H100.", "r²SCAN+rVV10 single point of a molecule in our DFT code, with a search for lower electronic states, 2 runs (20 to 28 atoms): 36 to 44 s each on 16 vCPUs (AMD EPYC).", "rev-vdW-DF2 single point of a molecule in our DFT code, with a search for lower electronic states, 2 runs (20 to 28 atoms): 24 s each on 16 vCPUs (AMD EPYC).", "RPBE single point of a molecule in our DFT code, with a search for lower electronic states, 2 runs (20 to 28 atoms): 15 to 16 s each on 16 vCPUs (AMD EPYC).", "HSE06-D3(BJ) single point of a molecule in our DFT code, with a search for lower electronic states, 2 runs (20 to 28 atoms): 13 to 15 s each on one H200.", "ωB97M-V single point of a molecule in our DFT code, with a search for lower electronic states, 2 runs (20 to 28 atoms): 17 to 29 s each on one H200.", "r²SCAN+rVV10 single point of the bulk crystal in our DFT code, with a search for lower electronic states (16 atoms): 11 s on 16 vCPUs (AMD EPYC).", "rev-vdW-DF2 single point of the bulk crystal in our DFT code, with a search for lower electronic states (16 atoms): 7 s on 16 vCPUs (AMD EPYC).", "RPBE single point of the bulk crystal in our DFT code, with a search for lower electronic states (16 atoms): 6 s on 16 vCPUs (AMD EPYC).", "HSE06-D3(BJ) single point of the bulk crystal in our DFT code, with a search for lower electronic states (16 atoms): 19 s on one H100.", "ωB97M-V single point of the bulk crystal in our DFT code, with a search for lower electronic states (16 atoms): 21 s on one H100."]}